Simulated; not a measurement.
{"reaction": "[Cu(C₂O₄)(H₂O)₄] + e⁻ ⇌ [Cu(C₂O₄)(H₂O)]⁻ + 3 H₂O", "what": "Reduction of Cu(II) with 1 × oxalate, at a net charge of 0, to Cu(I), with no proton", "ligand": {"name": "oxalate", "as_a_neutral_molecule": "C₂H₂O₄", "SMILES_without_its_movable_protons,_and_with_its_donors_numbered": "[O-:1]C(=[O:2])C([O-:3])=[O:4]"}, "about": "An equilibrium in water at 25 °C and infinite dilution, of the sort that decides what wet etches, cleans and polishes dissolve and keep in solution. A complex here has one central atom, and is given in its lowest form found, with whatever number of bound waters that has. Ions and ligands are crossed to fill series, so many of these species would really precipitate, polymerise or react further, or form too slowly to be seen, and none of that is considered.", "series": ["Reduction of M(II) with 1 × oxalate, at a net charge of 0, to M(I), with no proton", "Reduction of Cu(II) with 1 × L, at a net charge of 0, to Cu(I), with no proton", "Reduction of Cu(II) with n × oxalate, at a net charge of +2 − 2n, to Cu(I), with no proton", "Reduction of Cu(II) with 1 × oxalate, at a net charge of q, to Cu(I), with no proton"], "method": {"solvent": "There are two models of the water, both inside a continuum. The fuller one gives each solute 12 explicit outer waters, beyond any that are bound to its centre. The other has no outer waters. The continuum has no hydrogen bonds, and hydrates small or highly charged ions too weakly, so without outer waters a reaction that neutralises charge is often too favourable by many powers of ten.", "structures": "The learned potential OrbMol-v2, with a cheap continuum and corrections from DFT, searched the number of bound waters, the donors, the protons' places, the shape and the conformation. The lowest forms were then relaxed in B3LYP-D4 by PySCF, in C-PCM water with SMD's radii, with def2-SVP on H to F, def2-TZVP on heavier atoms (less the main groups' f functions), and diffuse functions on N, chalcogens and halogens. They were ranked by their free energy in ωB97M-V, the main method, less 8 kJ/mol for each bound water, which is our estimate of its gain from outer waters. The lowest was given outer waters, as were any close second and any likely form with one or two more bound waters, which may last only among outer ones. The lowest of those was then taken, by that method and the potential's vibrations, or by DFT's own where those were in doubt. It's used in every method. The model with no outer waters uses the form from which that cluster was begun, which needn't be its own lowest. Except under its clusters, a species is described below as it is with no outer waters.", "outer_waters": "The learned potential searched about 250 arrangements of the outer waters on that form, and B3LYP-D4 relaxed the whole of the likeliest cluster in which the solute keeps its protons and ligands. Its vibrations are from one-sided differences of DFT's forces, less the potential's estimate of their anharmonic error. A solute X has the chemical potential of X(H₂O)₁₂, less that of (H₂O)₁₂ at a twelfth of the liquid's concentration. One minimum so stands for the liquid's many arrangements. Bound waters may come off as it relaxes, which leaves more than 12 outer ones, and those further ones are subtracted at water's own chemical potential. The solute's conformation isn't searched again among the waters, so it may keep an inner hydrogen bond that they would really open. A free ligand, or an ion with only water's ligands, usually has the mean of two or three independent searches. Any CCSD(T) value with outer waters is ωB97M-V's, plus what CCSD(T) changes in the reaction without them, in which each proton is for this counted as H₃O⁺ less H₂O. There is none if a species has another form among the waters.", "free_energies": "All methods share the terms for nuclear motion: a rigid rotor with B3LYP-D4's unscaled harmonic vibrations, from differences of its forces, with Grimme's free-rotor entropy for modes under about 100 cm⁻¹. Small imaginary wavenumbers, which waters' nearly free turns often give, count as real. The terms include the spin's multiplicity and the symmetry number, which for a complex and its clusters is that of its donors on the nearest ideal polyhedron, halved if it's chiral and its ligand isn't. A linear complex has the whole molecule's, if that is larger. Other forms, conformers and orbital degeneracy aren't counted. Solutes are at 1 mol/L, and water is the pure liquid.", "energies": "Final energies are single points by PySCF, in the def2-TZVPD basis with density fitting, in SMD's continuum of water at 25 °C, with SMD18's radii for Br and I and at least 2 Å for each metal. Elements past Kr have def2's scalar-relativistic core potentials, and there is no other relativity, no spin–orbit coupling and no counterpoise correction. The second continuum is C-PCM, with 1.2 times the van der Waals radii (1.32 Å for H, and at least 2.4 Å for metals) and no surface tensions. The values in a vacuum are on the same structures. There most ions with two or more negative charges don't bind their last electrons, which only the basis holds in. ωB97M-V was repeated in def2-QZVPPD, as a check of the basis. Psi4 repeated ωB97M-V as a second code, with PCMSolver's IEF-PCM on the same spheres, in the median of five tilings. It began from PySCF's orbitals in a small basis, and took from PySCF SMD's surface tensions and any core potentials' integrals. Open shells are unrestricted. Several fillings of the centre's open shell were tried where its levels lie close.", "water": "With outer waters, a water molecule's chemical potential is the step from (H₂O)₁₂ to (H₂O)₁₃, by the means of about 16 searches of each. Without them, it's that of one molecule in the continuum, at 55.34 mol/L.", "protons": "With outer waters, the proton's chemical potential is calculated, as the step from (H₂O)₁₂ to H⁺(H₂O)₁₂. Without them it isn't calculated: its hydration free energy is −1112.5 kJ/mol, which Tissandier and colleagues derived from measurements (as given by Kelly, Cramer and Truhlar, J. Phys. Chem. B 111, 408).", "electrons": "The electron is at the standard hydrogen electrode, with H₂ gas at 1 bar calculated in the same method.", "properties": "Charges, spins and Wiberg's bond orders are of ωB97M-V's orbitals in SMD, in intrinsic atomic orbitals that are built on the free atoms' Hartree–Fock orbitals. The frontier levels are that calculation's too, where the lowest empty one is often a diffuse state, and the dipole is about the centre of mass.", "tests": "Of 464 species that were searched again with twice the starts, 13 came out over 14 kJ/mol lower with outer waters, which is 2.5 powers of ten in a constant, and 13 as much higher. The largest fall was 25 kJ/mol. Of 925 searches of outer waters on ions that had several, 1 ended over 25 kJ/mol above their middle one, or the lower of two. Such a stray is left out, but wouldn't be noticed in a complex with a ligand, which nearly always has only one. In 189 reactions with no outer waters, ωB97M-V/def2-QZVPPD was 2.9 kJ/mol from the main method on average (4.2% of their free energies' mean size). In 189 reactions with no outer waters, ωB97M-V by Psi4 was 0.9 kJ/mol from the main method on average (1.3% of their free energies' mean size).", "runs": "The runs below include those on rival forms, whose warnings needn't apply to the forms that are used."}, "results": [{"model": "with 12 outer waters", "equation": "[Cu(C₂O₄)(H₂O)₄] + e⁻ ⇌ [Cu(C₂O₄)(H₂O)]⁻ + 3 H₂O", "known_error": "Against 76 potentials that were measured, or follow from measured constants, ωB97M-V's values with 12 outer waters were 0.20 V off on average (34% of their mean size), with a mean error of +0.12. The other methods' average misses were: PBE0-D3(BJ) 0.19, r²SCAN-D4 0.31, CCSD(T) 0.08 (on 12). Between like-charged cases that differ only in the ion or the ligand, the 104 changes were off by 35% of their measured mean size, and 96% of the 83 of 0.2 V or more had the right sign. Within one oxidation state, the 46 changes were off by 14% of their measured mean size, and 100% of the 35 of 0.2 V or more had the right sign. The check of ωB97M-V, whose marks were 0.3 V, 50% and 85%, was passed. For the 5 with this case's charges, the mean error was +0.05, with a standard deviation of 0.33. For the 12 with this ion, the mean error was −0.09, with a standard deviation of 0.09. Too few have this ligand to give an error for those.", "scatter": "Independent searches of one solute's outer waters scatter by about 6 kJ/mol, which here is a standard deviation of about 0.08 in the value.", "standard potential against the hydrogen electrode, in V": {"ωB97M-V": -0.22, "PBE0-D3(BJ)": -0.05, "r²SCAN-D4": -0.39}, "agreement": "The 3 methods agree in sign, and span 0.34, or 155% of ωB97M-V's value. They share the structures and the model of the water, whose errors aren't in that spread."}, {"model": "with no outer waters", "equation": "[Cu(C₂O₄)(H₂O)₄] + e⁻ ⇌ [Cu(C₂O₄)(H₂O)]⁻ + 3 H₂O", "known_error": "Against 76 potentials that were measured, or follow from measured constants, ωB97M-V's values with no outer waters were 0.47 V off on average (83% of their mean size), with a mean error of +0.43. The other methods' average misses were: PBE0-D3(BJ) 0.36, r²SCAN-D4 0.27, LC-ωPBE-D3(BJ) 0.44, CCSD(T) 0.29 (on 12). Between like-charged cases that differ only in the ion or the ligand, the 104 changes were off by 29% of their measured mean size, and 99% of the 83 of 0.2 V or more had the right sign. Within one oxidation state, the 46 changes were off by 18% of their measured mean size, and 100% of the 35 of 0.2 V or more had the right sign. The check of ωB97M-V, whose marks were 0.3 V, 50% and 85%, was missed. For the 5 with this case's charges, the mean error was +0.32, with a standard deviation of 0.23. For the 12 with this ion, the mean error was +0.38, with a standard deviation of 0.18. Too few have this ligand to give an error for those.", "standard potential against the hydrogen electrode, in V": {"ωB97M-V": 0.27, "PBE0-D3(BJ)": 0.07, "r²SCAN-D4": -0.22, "LC-ωPBE-D3(BJ)": 0.35}, "agreement": "The 4 methods differ in sign, and span 0.57, or 211% of ωB97M-V's value. They share the structures and the model of the water, whose errors aren't in that spread.", "in_another_continuum": {"ωB97M-V in C-PCM": 0.2}, "repeats": {"ωB97M-V": 0.269, "ωB97M-V/def2-QZVPPD": 0.219, "ωB97M-V by Psi4": 0.273}}], "free_energy's_parts_kJ_per_mol, with H₂ as the reductant": {"ωB97M-V energy in a vacuum": 1337.0, "ωB97M-V SMD solvation": -149.9, "the protons' cited hydration": -1112.5, "B3LYP-D4 nuclear motion, with spin and symmetry": -100.6, "total with no outer waters": -26.0, "ωB97M-V change to the model with outer waters": 46.8, "total with 12 outer waters": 20.8}, "species": [{"species": "[Cu(C₂O₄)(H₂O)₄]", "spin": "doublet", "spins_tried": ["doublet"], "ωB97M-V_⟨S²⟩": 0.752, "coordination_number": 6, "shape": "octahedral", "opposite_each_other": ["H₂O and H₂O", "H₂O and carboxyl O of C₂O₄", "H₂O and carboxyl O of C₂O₄"], "bonds_to_the_centre": [{"donor": "carboxyl O of C₂O₄", "B3LYP-D4_lengths_Å": [1.967, 1.972], "ωB97M-V_bond_orders": [0.24, 0.23]}, {"donor": "H₂O", "B3LYP-D4_lengths_Å": [2.042, 2.053, 2.392, 2.399], "ωB97M-V_bond_orders": [0.15, 0.15, 0.06, 0.06]}], "ωB97M-V_charges_e": {"Cu": 1.42, "C₂O₄": -1.68, "H₂O, on average": 0.06}, "ωB97M-V_spin_on_the_centre": 0.76, "most_positive_proton": {"on": "O", "ωB97M-V_charge_e": 0.439, "B3LYP-D4_bond_length_Å": 0.972}, "ωB97M-V_levels_eV": {"highest filled": -9.841, "lowest empty": -0.438}, "ωB97M-V_dipole_D": 28.12, "ωB97M-V_SMD_solvation_energy_kJ_per_mol": -321.8, "B3LYP-D4_zero_point_energy_kJ_per_mol": 319.9, "symmetry_number": 2, "searched": {"relaxations by the learned potential": 660, "constitutions ranked by DFT": 77, "forms that DFT began to relax": 13}, "other_forms": [{"form": "[Cu(C₂O₄)(H₂O)₃]", "spin": "doublet", "shape": "square pyramidal", "donors": {"carboxyl O of C₂O₄": 2, "H₂O": 3}, "free_energy_above_it_with_no_outer_waters_kJ_per_mol": {"ωB97M-V": -3.3, "PBE0-D3(BJ)": -6.5, "r²SCAN-D4": -4.5, "LC-ωPBE-D3(BJ)": -8.9}}, {"form": "[Cu(C₂O₄)(H₂O)₂]", "spin": "doublet", "shape": "square planar", "donors": {"carboxyl O of C₂O₄": 2, "H₂O": 2}, "free_energy_above_it_with_no_outer_waters_kJ_per_mol": {"ωB97M-V": 5.0, "PBE0-D3(BJ)": -1.2, "r²SCAN-D4": 3.8, "LC-ωPBE-D3(BJ)": -5.3}}], "B3LYP-D4_atoms_Å": "Cu 0.000 0.000 0.000; O -0.647 -1.522 -1.075; C -1.639 -2.137 -0.542; O -2.214 -3.115 -1.023; C -2.111 -1.547 0.829; O -1.442 -0.527 1.230; O -3.055 -2.061 1.432; O -1.387 1.517 -1.223; O 1.472 0.461 -1.354; O 0.535 1.559 1.205; O 1.631 -1.391 1.077; H -1.388 1.316 -2.172; H -1.097 2.442 -1.170; H 2.365 0.291 -1.008; H 1.471 1.396 -1.620; H 1.488 1.750 1.203; H 0.301 1.408 2.137; H 2.387 -0.917 1.455; H 2.027 -2.029 0.462", "forms_compared_with_outer_waters": {"about": "Each is from its own search, and as DFT left it. Their free energies are by ωB97M-V and the learned potential's vibrations, and are unsure by about 10 kJ/mol. ", "forms": [{"form": "[Cu(C₂O₄)(H₂O)₄]", "spin": "doublet", "shape": "octahedral", "donors": {"carboxyl O of C₂O₄": 2, "H₂O": 4}, "free_energy_kJ_per_mol": 0}, {"form": "[Cu(C₂O₄)(H₂O)₃]", "spin": "doublet", "shape": "square pyramidal", "donors": {"carboxyl O of C₂O₄": 2, "H₂O": 3}, "free_energy_kJ_per_mol": 3}]}, "its_clusters_with_outer_waters": [{"hydrogen_bonds_given_to_the_outer_waters": 7, "hydrogen_bonds_taken_from_them": 5, "ωB97M-V_charge_on_them_e": 0.16, "B3LYP-D4_bonds_to_the_centre_Å": {"carboxyl O of C₂O₄": [1.964, 2.025], "H₂O": [1.992, 2.053, 2.39, 2.405]}, "ωB97M-V_chemical_potential_less_that_with_no_outer_waters_kJ_per_mol": -21.1}], "the_first_cluster's_B3LYP-D4_atoms_Å": "Cu 0.000 0.000 0.000; O -1.281 -1.451 -0.592; C -2.138 -1.771 0.300; O -3.032 -2.617 0.177; C -2.001 -0.981 1.637; O -1.106 -0.066 1.622; O -2.717 -1.244 2.608; O -1.491 1.665 -0.846; O 1.180 0.049 -1.604; O 1.135 1.459 0.894; O 1.337 -1.803 0.863; H -1.097 2.315 -1.478; H -1.715 2.161 -0.029; H 1.603 -0.837 -1.753; H 0.765 0.305 -2.471; H 2.076 1.353 0.685; H 1.067 1.398 1.885; H 1.977 -1.490 1.542; H 1.856 -2.138 0.109; O 2.093 -2.483 -1.812; H 2.812 -2.738 -2.408; H 1.253 -2.815 -2.224; O 2.823 -0.826 2.977; H 2.208 -0.109 3.259; H 3.648 -0.371 2.751; O 0.097 0.765 -3.964; H 0.681 0.653 -4.728; H -0.667 0.136 -4.101; O -1.332 0.138 4.703; H -1.882 -0.306 4.019; H -1.905 0.823 5.079; O -1.994 2.568 1.768; H -1.303 3.157 2.107; H -1.663 1.664 1.957; O 0.966 1.160 3.578; H 0.120 0.819 3.970; H 1.258 1.880 4.158; O -1.949 -5.248 -2.840; H -2.735 -4.659 -2.713; H -2.041 -5.606 -3.736; O -0.420 -2.935 -2.706; H -0.863 -3.814 -2.766; H -0.795 -2.506 -1.900; O -3.439 0.259 -2.150; H -2.777 0.800 -1.651; H -4.045 0.903 -2.545; O -3.892 -3.383 -2.327; H -3.673 -2.652 -2.926; H -3.562 -3.086 -1.445; O -1.925 -0.992 -4.098; H -1.448 -1.738 -3.671; H -2.496 -0.604 -3.391; O -0.430 3.208 -2.838; H -0.199 2.394 -3.346; H 0.421 3.618 -2.618"}, {"species": "[Cu(C₂O₄)(H₂O)]⁻", "spin": "singlet", "coordination_number": 3, "shape": "distorted T-shaped", "opposite_each_other": ["H₂O and carboxyl O of C₂O₄"], "bonds_to_the_centre": [{"donor": "carboxyl O of C₂O₄", "B3LYP-D4_lengths_Å": [1.97, 2.195], "ωB97M-V_bond_orders": [0.18, 0.08]}, {"donor": "H₂O", "B3LYP-D4_lengths_Å": [1.962], "ωB97M-V_bond_orders": [0.17]}], "ωB97M-V_charges_e": {"Cu": 0.74, "C₂O₄": -1.83, "H₂O": 0.1}, "most_positive_proton": {"on": "O", "ωB97M-V_charge_e": 0.442, "B3LYP-D4_bond_length_Å": 0.972}, "ωB97M-V_levels_eV": {"highest filled": -8.289, "lowest empty": 0.639}, "ωB97M-V_dipole_D": 19.88, "ωB97M-V_SMD_solvation_energy_kJ_per_mol": -379.4, "B3LYP-D4_zero_point_energy_kJ_per_mol": 130.4, "symmetry_number": 1, "searched": {"relaxations by the learned potential": 660, "constitutions ranked by DFT": 46, "forms that DFT began to relax": 12}, "other_forms": [{"form": "[Cu(C₂O₄)(H₂O)₂]⁻", "spin": "singlet", "shape": "tetrahedral", "donors": {"carboxyl O of C₂O₄": 2, "H₂O": 2}, "free_energy_above_it_with_no_outer_waters_kJ_per_mol": {"ωB97M-V": 14.0, "PBE0-D3(BJ)": 15.4, "r²SCAN-D4": 12.4, "LC-ωPBE-D3(BJ)": 17.3}}, {"form": "[Cu(C₂O₄)(H₂O)₂]⁻", "spin": "singlet", "shape": "T-shaped", "donors": {"carboxyl O of C₂O₄": 1, "H₂O": 2}, "free_energy_above_it_with_no_outer_waters_kJ_per_mol": {"ωB97M-V": 24.4, "PBE0-D3(BJ)": 20.0, "r²SCAN-D4": 17.6, "LC-ωPBE-D3(BJ)": 26.3}}], "B3LYP-D4_atoms_Å": "Cu 0.000 0.000 0.000; O -1.586 0.418 -1.090; C -1.378 1.006 -2.206; O -2.266 1.323 -3.014; C 0.125 1.338 -2.554; O 0.355 1.915 -3.635; O 0.986 0.988 -1.695; O 1.081 -0.735 1.463; H 0.613 -0.895 2.299; H 1.862 -0.207 1.697", "forms_compared_with_outer_waters": {"about": "Each is from its own search, and as DFT left it. Their free energies are by ωB97M-V and the learned potential's vibrations, and are unsure by about 10 kJ/mol. ", "forms": [{"form": "[Cu(C₂O₄)(H₂O)]⁻", "spin": "singlet", "shape": "T-shaped", "donors": {"carboxyl O of C₂O₄": 2, "H₂O": 1}, "free_energy_kJ_per_mol": 0}, {"form": "[Cu(C₂O₄)(H₂O)₂]⁻", "spin": "singlet", "shape": "seesaw", "donors": {"carboxyl O of C₂O₄": 2, "H₂O": 2}, "free_energy_kJ_per_mol": 6}]}, "its_clusters_with_outer_waters": [{"hydrogen_bonds_given_to_the_outer_waters": 2, "hydrogen_bonds_taken_from_them": 7, "ωB97M-V_charge_on_them_e": -0.2, "B3LYP-D4_bonds_to_the_centre_Å": {"carboxyl O of C₂O₄": [1.956, 2.272], "H₂O": [1.93]}, "ωB97M-V_chemical_potential_less_that_with_no_outer_waters_kJ_per_mol": -8.5}], "the_first_cluster's_B3LYP-D4_atoms_Å": "Cu 0.000 0.000 0.000; O -1.549 -0.114 -1.189; C -1.419 0.186 -2.425; O -2.344 0.217 -3.249; C 0.030 0.561 -2.891; O 0.183 0.979 -4.059; O 0.941 0.425 -2.024; O 1.083 0.112 1.593; H 0.566 0.539 2.339; H 1.903 0.667 1.439; O 2.788 1.716 -4.687; H 3.263 1.130 -4.058; H 1.843 1.488 -4.518; O 1.831 -2.495 2.291; H 2.309 -2.426 3.131; H 1.581 -1.569 2.073; O -4.520 1.830 -2.335; H -4.201 2.629 -2.820; H -3.901 1.132 -2.635; O 1.998 2.864 -1.012; H 2.473 3.308 -1.755; H 1.601 2.067 -1.417; O 3.180 4.008 -3.240; H 4.139 4.134 -3.175; H 3.065 3.217 -3.829; O -3.002 1.308 2.738; H -3.136 1.554 1.789; H -3.515 1.955 3.244; O 3.205 1.626 1.059; H 2.868 2.128 0.268; H 3.940 1.088 0.726; O -0.387 1.195 3.522; H -1.332 1.275 3.227; H -0.105 2.103 3.712; O -1.565 2.704 -5.311; H -0.992 2.047 -4.849; H -0.947 3.330 -5.718; O -3.099 1.883 0.073; H -3.758 1.978 -0.653; H -2.514 1.178 -0.271; O 3.623 0.073 -2.544; H 4.091 0.616 -1.891; H 2.668 0.183 -2.318; O -3.419 3.968 -3.721; H -4.035 4.391 -4.338; H -2.744 3.530 -4.297"}], "run_times": ["a search by a learned potential (OrbMol-v2, with a cheap continuum), with single points by B3LYP-D4 in C-PCM water in PySCF, 2 runs (13 to 22 atoms): 131 to 212 s each on 16 vCPUs (Intel Xeon).", "relaxation of the likeliest forms by B3LYP-D4 in C-PCM water, in PySCF, 4 runs (13 to 19 atoms): 82 to 927 s each on 8 vCPUs (AMD EPYC).", "a search by a learned potential (OrbMol-v2, with a cheap continuum), with single points and forces by B3LYP-D4 in C-PCM water in PySCF, 4 runs (13 to 22 atoms): 192 to 663 s each on 16 vCPUs (AMD EPYC).", "relaxation of the likeliest forms by B3LYP-D4 in C-PCM water, in PySCF (22 atoms): 653 s on 16 vCPUs (AMD EPYC).", "a search by a learned potential (OrbMol-v2, with a cheap continuum), with single points by B3LYP-D4 in C-PCM water in PySCF (3 atoms): 18 s on 8 vCPUs (AMD EPYC).", "relaxation of the likeliest forms by B3LYP-D4 in C-PCM water, in PySCF (3 atoms): 17 s on 4 vCPUs (AMD EPYC).", "vibrations by B3LYP-D4 in C-PCM water, in PySCF, 3 runs (2 to 10 atoms): 5 to 228 s each on 4 vCPUs (AMD EPYC, Intel Xeon).", "def2-TZVPD single points in PySCF, in four functionals in SMD water, and in ωB97M-V also in C-PCM and a vacuum, 13 runs (2 to 19 atoms): 5 to 997 s each on 4 vCPUs (AMD EPYC, Intel Xeon).", "vibrations by B3LYP-D4 in C-PCM water, in PySCF, 5 runs (13 to 19 atoms): 178 to 493 s each on 16 vCPUs (AMD EPYC, Intel Xeon).", "a search of outer waters by a learned potential (OrbMol-v2, with a cheap continuum), 4 runs (46 to 55 atoms): 1,075 to 1,232 s each on 32 vCPUs (AMD EPYC).", "relaxation with outer waters by B3LYP-D4 in C-PCM water, in PySCF (55 atoms): 1,358 s on 32 vCPUs (AMD EPYC).", "def2-TZVPD single points in PySCF, in three functionals in SMD water, 2 runs (52 to 55 atoms): 1,079 to 1,250 s each on 32 vCPUs (AMD EPYC, Intel Xeon).", "relaxation with outer waters by B3LYP-D4 in C-PCM water, in PySCF, 3 runs (46 to 52 atoms): 564 to 1,409 s each on 16 vCPUs (AMD EPYC, Intel Xeon).", "vibrations with outer waters by B3LYP-D4 in C-PCM water, in PySCF, 6 runs (46 to 55 atoms): 1,283 to 2,225 s each on 32 vCPUs (AMD EPYC, Intel Xeon).", "def2-TZVPD single points in PySCF, in three functionals in SMD water, 2 runs (46 to 49 atoms): 1,128 to 1,198 s each on 16 vCPUs (AMD EPYC).", "relaxation by B3LYP-D4 in C-PCM water, in PySCF (2 atoms): 17 s on 4 vCPUs (AMD EPYC).", "ωB97M-V/def2-QZVPPD single point in SMD water, in PySCF (19 atoms): 327 s on 8 vCPUs (AMD EPYC).", "ωB97M-V/def2-QZVPPD single point in SMD water, in PySCF, 3 runs (2 to 10 atoms): 5 to 184 s each on 4 vCPUs (AMD EPYC)."]}